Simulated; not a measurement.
{"formula": "Y3MgCo2", "space_group": "P4/mmm", "property": "magnetocrystalline anisotropy and orbital moments", "method": {"name": "r²SCAN with spin–orbit coupling, in the projected form, by second variation, summed by tetrahedra", "program": "dft", "known_error": "On 20 ferromagnetic metals in our tests, given their measured structures and orders, it had the measured easy direction for 16 and the anisotropy constant within a factor of two for 10, but another order can reverse its sign. r²SCAN has no unique form for spins that can tilt. On 60 random magnets with small cells, in the DFT code but with smearing, older PAW data and coarser k-meshes, the spin–orbit part in its multicollinear form, which we trust less, differed from the projected form's by a median of 21%, and had the other sign for 6. In the projected form, second variation came within 10% of self-consistent runs for 56 of the 58 of those that had both."}, "notes": ["The anisotropy is for 0 K, and includes the dipolar energy. We haven't tested the orbital moments against measurements.", "An element's sites are numbered as they come in the structure.", "The remaining notes are on the crystal's structure and ground state.", "r²SCAN can give a metal moments that are too large, or that the real one lacks, and can choose the wrong order."], "values": {"anisotropy_constant_MJ_per_m3": -0.16, "anisotropy_energy_meV_per_magnetic_atom": -0.067, "easy_plane_at_right_angles_to": "c", "direction_is_clear_of_the_k_point_error": true, "spin_magnetisation_T": 0.12, "orbital_moments_μB": {"spins along c": {"Y1": -0.011, "Y2": -0.007, "Co": 0.056}, "spins along a": {"Y1": -0.01, "Y2": -0.007, "Co": 0.058}}}, "structure": {"cell": {"a": 3.426, "c": 11.499}, "sites": [["Y", "1a", 0, 0, 0], ["Y", "2g", 0, 0, 0.2895], ["Mg", "1d", 0.5, 0.5, 0.5], ["Co", "2h", 0.5, 0.5, 0.1524]], "relaxed_in": "r²SCAN", "starting_structure": "a calculated one from the Alexandria database"}, "ground_state": {"method": "r²SCAN", "program": "dft", "energy_above_hull_meV_per_atom": 0, "magnetic_order": "ferromagnetic"}, "notes_on_the_results": {"notes": ["Spin–orbit coupling is added to the collinear state by second variation. In r²SCAN the spin moments within atomic spheres are Y1 −0.28, Y2 −0.18, Mg 0.07, Co 1.49 μB.", "The spins lie in the plane at right angles to c. Along c they cost 0.067 meV per magnetic atom more, so K = −0.159 MJ/m³, to within about 0.012 from the k-points and how they are summed.", "In meV per magnetic atom, the energy along a less that along c is made of −0.054 from spin–orbit coupling in second variation with smearing, −0.010 from removing the smearing and −0.003 from the dipolar fields between the atoms (without a sample's shape). Half the change in each element's spin–orbit energy is Y −0.050, Mg +0.001, Co −0.004. That splits what two elements cause together equally between them, and would add up to the first part if second order were exact.", "Orbital moments are means over a site's atoms, projected on orthogonalised (Löwdin) atomic orbitals, in second variation, and positive where parallel to the atom's spin.", "The anisotropy field 2|K|/M would be 3.44 T, but no field, magnetic hardness or energy product is given as a value where μ₀M is under 0.2 T.", "The dipolar part is summed over the spin density of the run without spin–orbit coupling. It leaves out each atom's field on itself, taking an atom to be all the points that lie nearest to it. With touching spheres as the atoms, it would be −0.002 meV per magnetic atom, in place of −0.003.", "In its projected form, r²SCAN sees the spin density only along the direction that is being tested, so a tilt of the spins away from that direction has no exchange field.", "The finest k-mesh has 2,304 points. The directions' energies are summed on it by tetrahedra, which have no smearing but converge more slowly with the k-mesh. The density, the spin and orbital moments and the elements' shares have a Gaussian smearing of 0.1 eV. The PAW data and the cutoff, of 561 eV, are the defaults of the DFT code."]}, "run_times": {"this_property": ["r²SCAN single point (6 atoms, 288 k-points, spin-polarised): 11 s on 4 vCPUs (Intel Xeon).", "NumPy and SciPy, dipolar sum over the spin density: 2 s on 4 vCPUs (Intel Xeon).", "r²SCAN single point with force-theorem magnetic anisotropy, continued from the converged state (6 atoms, 288 k-points, 2,304-point k-mesh for the non-self-consistent bands, spin-polarised): 65 s on 4 vCPUs (Intel Xeon).", "Together these used 5.2 vCPU-minutes."]}}